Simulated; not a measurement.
{"formula": "CaPbAc2O6", "space_group": "P2_1/c", "property": "refractive index and optical absorption", "method": {"name": "r²SCAN by independent particles, moved to HSE06's gap, without excitons, local fields, phonons or spin–orbit coupling", "program": "dft", "known_error": "In our tests on 54 crystals with direct gaps over 1.2 eV, it missed the refractive index measured below the gap by 3% on average, while Abbe numbers were about a quarter too high, and absorption near the edge was often only half the measured."}, "notes": ["The onsets share the error of HSE06's gap. In our tests on 150 semiconductors to which it gave 1 to 4 eV, HSE06 missed the measured gap by 0.3 eV on average, and was up to about 1 eV too narrow in ionic ones.", "The remaining notes are on the crystal's structure and ground state.", "The gap in r²SCAN is typically 20 to 30% too narrow, by our tests."], "caution": "Some of these results are doubtful; see the notes after them.", "structure": {"cell": {"a": 5.96, "b": 6.177, "c": 10.421, "beta": 124.87}, "sites": [["Ca", "2a", 0, 0, 0], ["Pb", "2d", 0.5, 0, 0.5], ["Ac", "4e", 0.264, 0.0529, 0.7494], ["O", "4e", 0.1467, 0.0458, 0.258], ["O", "4e", 0.2623, 0.6926, 0.0564], ["O", "4e", 0.3722, 0.2076, 0.0617]], "relaxed_in": "r²SCAN", "starting_structure": "a calculated one from the Alexandria database"}, "values": {"refractive_index_at_long_wavelengths": 2.03, "electronic_permittivity": 4.14, "refractive_index_at_589_nm": 2.08, "refractive_index_at_589_nm_by_polarisation": {"nearly perpendicular to the ab plane": 2.06, "along b": 2.09, "at 8° from a": 2.1}, "birefringence_at_long_wavelengths": 0.03, "birefringence_at_589_nm": 0.032, "abbe_number": 29, "onset_of_direct_absorption_at_1_per_μm_eV": 4.27, "onset_above_band_gap_eV": 0.45, "onset_of_direct_absorption_at_10_per_μm_eV": 4.5, "direct_absorption_at_589_nm_per_μm": 0, "efficiency_of_an_ideal_solar_cell_0.5_μm_thick_by_direct_absorption_percent": 0.0}, "ground_state": {"method": "r²SCAN", "program": "dft", "energy_above_hull_meV_per_atom": 0, "magnetic_order": "none"}, "notes_on_the_results": {"notes": ["Every transition is moved up by 0.94 eV, which makes the least direct gap 4.26 eV, as in HSE06. The band gap in HSE06 is 3.82 eV, and without phonons nothing is absorbed between the two.", "The transition across r²SCAN's least direct gap, at Γ, is allowed: its Kane energy 2|p|²/m is 3.49 eV, as a mean over polarisations. That is summed over the 2 transitions within about 0.03 eV of the lowest. Another strong transition lies only 0.05 eV higher, and isn't counted.", "The polarisations' onsets lie close together: their spread, from where one reaches 1 per μm to where all do, is 0.04 eV.", "Up to 11 eV, the mean ε₂, smoothed by 0.1 eV, has peaks of 2.8 at 5.0 eV and 6.3 at 8.5 eV.", "Spin–orbit coupling, which is left out, narrows the least direct gap by 0.08 eV, and may move the onsets by as much."]}, "run_times": {"this_property": ["HSE06 single point with band energies (20 atoms, 36 k-points, bands at 9 k-points): 23 s on 32 vCPUs (AMD EPYC).", "r²SCAN single point with independent-particle optics, 2 runs (20 atoms, 60 k-points): 36 s (1 k-point for the optics, 91 empty bands) and 9.0 min (123 empty bands, k·p interpolation between the k-points) on 4 vCPUs (AMD EPYC).", "Together these used 51 vCPU-minutes."]}}